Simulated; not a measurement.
{"material": "RuAl(110) on TiB(210) (FeB structure)", "family": "metal films on ceramics with which they would react", "design": {"metal": "RuAl(110)", "substrate": "TiB(210)"}, "interface": "RuAl(110) on TiB(210) (FeB structure)", "metal_structure": "caesium chloride", "model": "A clean film on a clean face, at 0 K. It is strained to a common cell with at least six of its atoms to a layer, and never to a smaller one or a multiple of that, even where the two lattices match, so it usually meets the face at many different sites. The work of adhesion is the work to part them, or twice the metal's surface energy if that is less. The contact angle follows from it by the Young–Dupré equation.", "method": "r²SCAN+rVV10 with PAW at 450 eV, in the DFT code. The learned potential PET-MAD searched for the face's reconstruction and the film's placing, and DFT relaxed the lowest that it found, with the ceramic's lower half held and the film's outer layers rigid. There is no dipole correction. Each material's crystal and surface energy, and an insulator's band edges, were calculated once beforehand, and aren't among this design's timed runs.", "check_against_measurements": {"summary": "This method failed its check. On 45 pairs that would react, changes in the work of adhesion were 1.3 J/m² from those of liquid drops, mostly read at second hand, where 0.45 was allowed and predicting none gives 0.94. Under half of the large changes had the right sign. The drops' works were divided by 0.78, for temperature. A real drop lies on the products of its reaction, while this film lies on the unreacted crystal. The angle was not scored, and the height and any barrier are unchecked.", "properties": {}}, "warnings": ["The film is perfectly ordered, and none of its elements is let gather at a face. Its contact angle is only formal."], "work_of_adhesion_J_per_m2": 4.63, "work_to_part_J_per_m2": 4.63, "work_to_part_before_sides_relax_J_per_m2": 5.18, "work_to_part_by_PET_MAD_J_per_m2": 4.18, "given_back_as_sides_relax_J_per_m2": {"film": 0.41, "ceramic": 0.14}, "contact_angle_degrees": 45, "metal_surface_energy_J_per_m2": 2.7, "ceramic_surface_energy_mean_of_both_faces_J_per_m2": 3.15, "first_layer_above_highest_ceramic_atom_angstrom": 1.75, "first_layer_to_nearest_ceramic_atom": {"Al–B": {"least_angstrom": 2.19, "mean_angstrom": 2.43, "film_atoms": 6, "film_atoms_near_the_least": 4, "near_means_within_angstrom": 0.35}, "Al–Ti": {"least_angstrom": 2.67, "mean_angstrom": 2.7, "film_atoms": 6, "film_atoms_near_the_least": 6, "near_means_within_angstrom": 0.35}, "Ru–B": {"least_angstrom": 2.2, "mean_angstrom": 2.34, "film_atoms": 6, "film_atoms_near_the_least": 6, "near_means_within_angstrom": 0.35}, "Ru–Ti": {"least_angstrom": 2.29, "mean_angstrom": 2.46, "film_atoms": 6, "film_atoms_near_the_least": 6, "near_means_within_angstrom": 0.35}}, "in_the_top_angstrom_of_a_cell_of_the_bare_face": "4 B and 4 Ti", "area_angstrom2": 78.4, "film_principal_strains": [0.0228, 0.0189], "angle_as_laid_between_film_shortest_in_plane_bond_and_face_shortest_repeat_degrees": 54.8, "k_mesh": [3, 3, 1], "crystals": ["TiB is indexed in Pnma, with a = 6.091 Å, b = 3.044 Å, c = 4.550 Å, as DFT relaxed it. It started from the Crystallography Open Database's entry 9008946, which PET-MAD relaxed first.", "RuAl is indexed in Pm-3m, with a = 2.977 Å, as DFT relaxed it. It started from the Crystallography Open Database's entry 1527371, which PET-MAD relaxed first."], "structure_relaxed_by_PET_MAD": {"cell_angstrom": [[-8.612, 0.0, 0.0], [0.0, -9.1, 0.0], [0.0, 0.0, 26.259]], "elements": ["B", "B", "B", "B", "Ti", "Ti", "Ti", "Ti", "Ti", "Ti", "Ti", "Ti", "B", "B", "B", "B", "B", "B", "B", "B", "Ti", "Ti", "Ti", "Ti", "Ti", "Ti", "Ti", "Ti", "B", "B", "B", "B", "B", "B", "B", "B", "Ti", "Ti", "Ti", "Ti", "Ti", "Ti", "Ti", "Ti", "B", "B", "B", "B", "B", "B", "B", "B", "Ti", "Ti", "Ti", "Ti", "Ti", "Ti", "Ti", "Ti", "B", "B", "B", "B", "Al", "Al", "Al", "Al", "Al", "Al", "Ru", "Ru", "Ru", "Ru", "Ru", "Ru", "Al", "Al", "Al", "Al", "Al", "Al", "Ru", "Ru", "Ru", "Ru", "Ru", "Ru", "Al", "Al", "Al", "Al", "Al", "Al", "Ru", "Ru", "Ru", "Ru", "Ru", "Ru", "Al", "Al", "Al", "Al", "Al", "Al", "Ru", "Ru", "Ru", "Ru", "Ru", "Ru"], "positions_angstrom": [[-2.519, -2.766, 5.5], [-2.519, -7.316, 5.5], [-6.825, -4.058, 5.5], [-6.825, -8.608, 5.5], [-4.529, -3.98, 5.612], [-4.529, -8.53, 5.612], [-0.222, -2.845, 5.612], [-0.222, -7.394, 5.612], [-1.956, -0.565, 6.034], [-1.956, -5.115, 6.034], [-6.262, -1.71, 6.034], [-6.262, -6.26, 6.034], [-3.867, -1.845, 6.2], [-3.867, -6.395, 6.2], [-8.173, -0.43, 6.2], [-8.173, -4.98, 6.2], [-4.717, -2.724, 7.527], [-4.717, -7.274, 7.527], [-0.411, -4.101, 7.527], [-0.411, -8.651, 7.527], [-6.681, -3.989, 7.739], [-6.681, -8.539, 7.739], [-2.375, -2.836, 7.739], [-2.375, -7.386, 7.739], [-4.078, -0.557, 8.168], [-4.078, -5.107, 8.168], [-8.384, -1.718, 8.168], [-8.384, -6.268, 8.168], [-1.742, -0.454, 8.35], [-1.742, -5.004, 8.35], [-6.048, -1.82, 8.35], [-6.048, -6.37, 8.35], [-6.856, -2.734, 9.712], [-6.862, -7.286, 9.688], [-2.55, -4.09, 9.712], [-2.556, -8.638, 9.688], [-0.219, -3.981, 9.887], [-0.222, -8.533, 9.862], [-4.527, -2.842, 9.887], [-4.53, -7.39, 9.863], [-6.22, -0.572, 10.346], [-6.222, -5.126, 10.33], [-1.916, -1.698, 10.331], [-1.914, -6.253, 10.348], [-3.874, -0.439, 10.508], [-3.879, -5.002, 10.521], [-8.185, -1.821, 10.52], [-8.18, -6.384, 10.507], [-4.721, -4.121, 11.893], [-4.724, -8.64, 11.854], [-0.414, -2.701, 11.891], [-0.418, -7.285, 11.852], [-2.338, -4.049, 12.064], [-2.399, -8.491, 12.004], [-6.646, -2.776, 12.064], [-6.705, -7.435, 12.004], [-8.486, -0.503, 12.321], [-8.364, -5.073, 12.396], [-4.057, -1.752, 12.395], [-4.179, -6.32, 12.322], [-1.803, -1.792, 12.566], [-1.646, -6.349, 12.711], [-5.951, -0.474, 12.712], [-6.111, -5.03, 12.564], [-2.754, -3.309, 14.648], [-7.06, -3.508, 14.65], [-2.766, -6.47, 14.608], [-6.922, -6.374, 14.56], [-2.618, -9.543, 14.562], [-7.074, -9.448, 14.609], [-5.003, -1.847, 14.527], [-0.497, -2.047, 14.27], [-4.802, -4.778, 14.268], [-0.695, -4.97, 14.53], [-4.815, -8.111, 14.12], [-0.505, -7.808, 14.114], [-4.894, -3.423, 16.611], [-0.587, -3.395, 16.611], [-4.874, -6.453, 16.524], [-0.58, -6.488, 16.588], [-4.886, -9.43, 16.588], [-0.567, -9.466, 16.525], [-2.732, -1.867, 16.599], [-7.077, -1.888, 16.604], [-2.772, -4.931, 16.604], [-7.038, -4.952, 16.598], [-2.721, -7.976, 16.54], [-7.028, -7.942, 16.541], [-2.736, -3.41, 18.654], [-7.042, -3.41, 18.654], [-2.736, -6.444, 18.654], [-7.042, -6.444, 18.654], [-2.736, -9.477, 18.654], [-7.042, -9.477, 18.654], [-4.888, -1.894, 18.654], [-0.582, -1.894, 18.654], [-4.888, -4.927, 18.654], [-0.582, -4.927, 18.654], [-4.888, -7.96, 18.654], [-0.582, -7.96, 18.654], [-4.888, -3.41, 20.759], [-0.582, -3.41, 20.759], [-4.888, -6.444, 20.759], [-0.582, -6.444, 20.759], [-4.888, -9.477, 20.759], [-0.582, -9.477, 20.759], [-2.736, -1.894, 20.759], [-7.042, -1.894, 20.759], [-2.736, -4.927, 20.759], [-7.042, -4.927, 20.759], [-2.736, -7.96, 20.759], [-7.042, -7.96, 20.759]]}, "structure_relaxed_by_DFT": {"cell_angstrom": [[-8.612, 0.0, 0.0], [0.0, -9.1, 0.0], [0.0, 0.0, 26.259]], "elements": ["B", "B", "B", "B", "Ti", "Ti", "Ti", "Ti", "Ti", "Ti", "Ti", "Ti", "B", "B", "B", "B", "B", "B", "B", "B", "Ti", "Ti", "Ti", "Ti", "Ti", "Ti", "Ti", "Ti", "B", "B", "B", "B", "B", "B", "B", "B", "Ti", "Ti", "Ti", "Ti", "Ti", "Ti", "Ti", "Ti", "B", "B", "B", "B", "B", "B", "B", "B", "Ti", "Ti", "Ti", "Ti", "Ti", "Ti", "Ti", "Ti", "B", "B", "B", "B", "Al", "Al", "Al", "Al", "Al", "Al", "Ru", "Ru", "Ru", "Ru", "Ru", "Ru", "Al", "Al", "Al", "Al", "Al", "Al", "Ru", "Ru", "Ru", "Ru", "Ru", "Ru", "Al", "Al", "Al", "Al", "Al", "Al", "Ru", "Ru", "Ru", "Ru", "Ru", "Ru", "Al", "Al", "Al", "Al", "Al", "Al", "Ru", "Ru", "Ru", "Ru", "Ru", "Ru"], "positions_angstrom": [[-2.519, -2.766, 5.5], [-2.519, -7.316, 5.5], [-6.825, -4.058, 5.5], [-6.825, -8.608, 5.5], [-4.529, -3.98, 5.612], [-4.529, -8.53, 5.612], [-0.222, -2.845, 5.612], [-0.222, -7.394, 5.612], [-1.956, -0.565, 6.034], [-1.956, -5.115, 6.034], [-6.262, -1.71, 6.034], [-6.262, -6.26, 6.034], [-3.867, -1.845, 6.2], [-3.867, -6.395, 6.2], [-8.173, -0.43, 6.2], [-8.173, -4.98, 6.2], [-4.717, -2.724, 7.527], [-4.717, -7.274, 7.527], [-0.411, -4.101, 7.527], [-0.411, -8.651, 7.527], [-6.681, -3.989, 7.739], [-6.681, -8.539, 7.739], [-2.375, -2.836, 7.739], [-2.375, -7.386, 7.739], [-4.078, -0.557, 8.168], [-4.078, -5.107, 8.168], [-8.384, -1.718, 8.168], [-8.384, -6.268, 8.168], [-1.742, -0.454, 8.35], [-1.742, -5.004, 8.35], [-6.048, -1.82, 8.35], [-6.048, -6.37, 8.35], [-6.875, -2.735, 9.706], [-6.879, -7.275, 9.677], [-2.568, -4.089, 9.706], [-2.572, -8.65, 9.677], [-0.25, -3.975, 9.898], [-0.25, -8.522, 9.861], [-4.556, -2.85, 9.898], [-4.556, -7.403, 9.861], [-6.242, -0.571, 10.349], [-6.245, -5.116, 10.329], [-1.939, -1.709, 10.329], [-1.936, -6.254, 10.349], [-3.89, -0.44, 10.489], [-3.902, -5.002, 10.518], [-8.208, -1.822, 10.519], [-8.196, -6.384, 10.489], [-4.749, -4.131, 11.88], [-4.748, -8.635, 11.821], [-0.443, -2.694, 11.88], [-0.442, -7.289, 11.821], [-2.365, -4.056, 12.052], [-2.415, -8.484, 11.981], [-6.67, -2.768, 12.052], [-6.722, -7.441, 11.981], [-8.506, -0.482, 12.329], [-8.39, -5.078, 12.395], [-4.084, -1.746, 12.395], [-4.2, -6.342, 12.329], [-1.838, -1.811, 12.578], [-1.661, -6.352, 12.666], [-5.967, -0.472, 12.667], [-6.144, -5.014, 12.577], [-2.694, -3.289, 14.598], [-6.999, -3.534, 14.599], [-2.746, -6.479, 14.564], [-6.848, -6.38, 14.5], [-2.542, -9.543, 14.501], [-7.053, -9.444, 14.564], [-4.971, -1.84, 14.507], [-0.414, -2.077, 14.229], [-4.72, -4.747, 14.228], [-0.665, -4.982, 14.507], [-4.76, -8.125, 14.076], [-0.453, -7.797, 14.075], [-4.855, -3.435, 16.576], [-0.549, -3.388, 16.577], [-4.839, -6.457, 16.481], [-0.542, -6.503, 16.562], [-4.848, -9.42, 16.562], [-0.532, -9.466, 16.481], [-2.702, -1.867, 16.53], [-7.039, -1.892, 16.54], [-2.733, -4.932, 16.54], [-7.009, -4.956, 16.53], [-2.689, -7.977, 16.481], [-6.995, -7.946, 16.481], [-2.713, -3.411, 18.592], [-7.02, -3.411, 18.592], [-2.713, -6.444, 18.592], [-7.02, -6.444, 18.592], [-2.713, -9.478, 18.592], [-7.02, -9.478, 18.592], [-4.866, -1.894, 18.592], [-0.56, -1.894, 18.592], [-4.866, -4.928, 18.592], [-0.56, -4.928, 18.592], [-4.866, -7.961, 18.592], [-0.56, -7.961, 18.592], [-4.866, -3.411, 20.697], [-0.56, -3.411, 20.697], [-4.866, -6.444, 20.697], [-0.56, -6.444, 20.697], [-4.866, -9.478, 20.697], [-0.56, -9.478, 20.697], [-2.713, -1.894, 20.697], [-7.02, -1.894, 20.697], [-2.713, -4.928, 20.697], [-7.02, -4.928, 20.697], [-2.713, -7.961, 20.697], [-7.02, -7.961, 20.697]]}, "notes_on_the_results": {"warnings": ["By PET-MAD's energies of known phases, these two would react, by 0.12 eV an atom. This is their contact before any new phase has grown."]}, "run_times": ["search of a film's placings with PET-MAD (112 atoms): 69 s on 16 vCPUs (AMD EPYC).", "r²SCAN+rVV10 relaxation of a slab, 5 runs (48 to 112 atoms): 41 to 273 s each on 16 vCPUs (AMD EPYC, Intel Xeon)."]}